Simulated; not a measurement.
{"formula": "La6As2PSe3", "space_group": "C2/m", "property": "optical response and colour of a metal", "method": {"name": "r²SCAN+rVV10", "program": "dft", "known_error": "In our tests on 21 metals, its reflectance near 633 nm missed the measured one by 4 percentage points in the median, but by 19 to 28 in copper, TiN and AuAl₂, and in an earlier test by 38 in VN."}, "notes": ["The spectrum is that of independent particles, without local fields or spin–orbit coupling. The free electrons' damping isn't calculated, but taken as 0.1 eV. The transitions between bands are smeared by 0.1 eV, and their lifetimes, which would smooth peaks and dips, are left out.", "A reflectance is a flat surface's at normal incidence, and the colour is that of its mirror reflection in daylight. They and ε are means over polarisations. The film is free-standing and has that mean ε, and the sunlight is AM1.5G. The sphere is far smaller than the wavelength, and a value for a range is a mean over photon energy.", "r²SCAN+rVV10 misplaces the f levels of La, so the transitions from or to them are unreliable.", "The lowest plasmon is taken as the first energy at which ε₁ rises through zero with an ε₂ under 2, or under 5 if that zero is sharp. The strongest peak of energy loss can lie far higher."], "structure": {"cell": {"a": 18.852, "b": 4.309, "c": 8.658, "beta": 103.49}, "sites": [["La", "4i", 0.162, 0, 0.0859], ["La", "4i", 0.1682, 0, 0.5785], ["La", "4i", 0.4986, 0, 0.7612], ["As", "4i", 0.3335, 0, 0.6668], ["P", "2a", 0, 0, 0], ["Se", "2c", 0, 0, 0.5], ["Se", "4i", 0.3324, 0, 0.1665]], "relaxed_in": "r²SCAN+rVV10", "starting_structure": "a calculated one from the Alexandria database"}, "values": {"unscreened_plasma_energy_of_free_electrons_eV": 3.85, "least_unscreened_plasma_energy_over_polarisations_eV": 3.67, "polarisation_of_plasmon_and_onset": "none, as they are those of the mean ε", "lowest_plasmon_eV": 1.49, "interband_onset_eV": null, "width_of_clear_window_above_plasmon_eV": 0.54, "reflectance_percent": {"450 nm": 28, "550 nm": 24, "633 nm": 16, "650 nm": 14}, "permittivity_at_633_nm": {"ε1": 5.2, "ε2": 1.1}, "interband_ε2": {"0.5 eV": 7.7, "0.75 eV": 2.4, "1 eV": 0.95, "1.25 eV": 0.47, "1.5 eV": 0.34, "2 eV": 0.93, "3 eV": 5.0, "5 eV": 7.8}, "colour_CIELAB": {"L*": 56, "a*": -10, "b*": -7, "C*": 12}, "sunlight_absorbed_by_an_opaque_piece_percent": 58, "daylight_through_a_10_nm_film_percent": 69, "width_of_hyperbolic_range_eV": 0.0, "absorption_of_a_small_sphere_in_water_um2_per_um3": {"400 to 700 nm": 8.6, "700 to 1350 nm": 23}, "mean_interband_ε2_from_800_to_2500_nm": 1.7}, "ground_state": {"method": "r²SCAN+rVV10", "program": "dft", "energy_above_hull_meV_per_atom": 0, "magnetic_order": "none"}, "notes_on_the_results": {"notes": ["The free electrons' plasma energy is 3.85 eV (4.0 along b, 3.9 nearly perpendicular to the bc plane and 3.7 at 6° from c). With the transitions between bands, the lowest plasmon lies at 1.49 eV, where the mean ε₁ rises through zero and ε₂, with the free electrons' part, is 0.78.", "Up to 8 eV, the mean ε₂ of the transitions between bands has local peaks of 6.2 at 2.7 eV and 9.1 at 4.6 eV. It is already over 1 at 0.3 eV, the lowest energy that is looked at, so no onset is given. But it falls under 1 higher up. Counting only energies below 5 eV, it stays there longest from 0.99 eV, and that stretch ends at 2.03 eV. It stays under 1 from the plasmon up to 2.03 eV, which is a clear window of 0.54 eV.", "Between 0.5 and 5 eV, a small sphere of it in water absorbs with its most prominent peak at 1.28 eV, where its cross-section for each volume is 124 μm² per μm³ and ε is −3.6 + 0.97i. The sphere's plasmon needs ε₁ near −3.5 and a small ε₂.", "From 6.74 eV to 6.99 eV, ε₁ is negative for one polarisation and positive for another. But to count as hyperbolic it has to be larger in size than ε₂ in both, and no such range is 0.05 eV wide. Within that stretch it comes nearest at 6.89 eV, where ε is −0.98 + 8.7i at 49° from a and 1.1 + 8.7i at 35° from c."]}, "run_times": {"this_property": ["r²SCAN+rVV10 single point with independent-particle optics (12 atoms, 200 k-points, 100-point k-mesh for the optics, 241 bands, k·p interpolation between the k-points): 2.4 min on 16 vCPUs (AMD EPYC)."]}}